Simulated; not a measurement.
{"formula": "Mg14MnVO16", "space_group": "Pmmm", "property": "relaxed structure and formation energy", "method": {"name": "r²SCAN+U (U = 1.7 eV on Mn and 1 eV on V)", "program": "dft", "known_error": "On oxides and halides with a U in our tests, it missed measured formation enthalpies by 0.03 eV per atom and volumes by 1% on average. Its competing phases and elements may have used any of our builds. Put on one zero, their energies agreed within 0.13 meV per atom in nine of ten, but about one magnetic run in fifty ended in another state."}, "notes": ["A learned potential took the relaxation's first steps, and DFT finished it. No distortion of lower symmetry was looked for, except any that an order of spins or orbitals brings, so the crystal may be unstable against one.", "The hull is built from a list of measured and predicted phases of these elements, in the same method. Most of those were relaxed by a learned potential and then loosely by DFT, which in a few left the potential's cell as it was.", "The energies of the metals with a U, and of O₂, F₂ and Cl₂, each have a shift that is fitted to measured formation enthalpies.", "A label such as Mg1 counts that element's sites, in the structure's order.", "The formation energy is relative to hcp Mg, Mn's fitted energy, V's fitted energy and O₂'s fitted energy.", "The relaxed crystal is itself among the listed phases, one from the Materials Project.", "In our tests on oxides, the gap in r²SCAN with a U missed measured ones by 0.5 eV on average, and was about as often too wide as too narrow.", "r²SCAN+U can choose the wrong magnetic order, or give one to a crystal that really has none."], "caution": "Some of these results are doubtful; see the notes after them.", "structure": {"cell": {"a": 4.233, "b": 8.463, "c": 8.469}, "sites": [["Mg", "1a", 0, 0, 0], ["Mg", "1c", 0, 0, 0.5], ["Mg", "2o", 0.5, 0.2479, 0], ["Mg", "2p", 0.5, 0.2491, 0.5], ["Mg", "2s", 0.5, 0, 0.2502], ["Mg", "2t", 0.5, 0.5, 0.2508], ["Mg", "4u", 0, 0.2485, 0.2504], ["Mn", "1e", 0, 0.5, 0], ["V", "1g", 0, 0.5, 0.5], ["O", "1b", 0.5, 0, 0], ["O", "1d", 0.5, 0, 0.5], ["O", "1f", 0.5, 0.5, 0], ["O", "1h", 0.5, 0.5, 0.5], ["O", "2m", 0, 0.2417, 0], ["O", "2n", 0, 0.2448, 0.5], ["O", "2q", 0, 0, 0.2508], ["O", "2r", 0, 0.5, 0.2517], ["O", "4v", 0.5, 0.2507, 0.25]], "relaxed_in": "r²SCAN+U (U = 1.7 eV on Mn and 1 eV on V)", "before_relaxation": {"source": "a calculated one from the Materials Project", "space_group": "Pmmm", "cell": {"a": 4.292, "b": 8.566, "c": 8.589}, "sites": [["Mg", "1a", 0, 0, 0], ["Mg", "1c", 0, 0, 0.5], ["Mg", "2o", 0.5, 0.248, 0], ["Mg", "2p", 0.5, 0.2491, 0.5], ["Mg", "2s", 0.5, 0, 0.2501], ["Mg", "2t", 0.5, 0.5, 0.2507], ["Mg", "4u", 0, 0.2486, 0.2502], ["Mn", "1e", 0, 0.5, 0], ["V", "1g", 0, 0.5, 0.5], ["O", "1b", 0.5, 0, 0], ["O", "1d", 0.5, 0, 0.5], ["O", "1f", 0.5, 0.5, 0], ["O", "1h", 0.5, 0.5, 0.5], ["O", "2m", 0, 0.2421, 0], ["O", "2n", 0, 0.2445, 0.5], ["O", "2q", 0, 0, 0.2507], ["O", "2r", 0, 0.5, 0.2509], ["O", "4v", 0.5, 0.2509, 0.25]]}}, "values": {"formation_energy_eV_per_atom": -2.91, "energy_above_hull_meV_per_atom": 21, "band_gap_eV": 2.3, "density_g_per_cm3": 3.84, "volume_Å3_per_atom": 9.48, "magnetic_order": "antiferromagnetic", "kind_of_order_is_decided_in_this_method": true, "net_moment_μB_per_formula_unit": 0.0, "dimensions_of_bonding": 3, "is_polar": false, "nearest_neighbours_Å": {"Mg–O": 2.05, "V–O": 2.1, "Mn–O": 2.12}, "neighbours": {"Mg1, Mg2, Mg3, Mg4, Mg5, Mg6 and Mg7": "6 O at 2.05 to 2.13 Å [MgO₆ octahedron]", "Mn": "6 O (2 at 2.12, 2 at 2.13 and 2 at 2.19 Å) [MnO₆ octahedron]", "V": "6 O (2 at 2.10, 2 at 2.12 and 2 at 2.16 Å) [VO₆ octahedron]", "O1, O2, O7 and O9": "6 Mg at 2.10 to 2.12 Å", "O3": "2 Mn at 2.12 Å and 4 Mg (2 at 2.12 and 2 at 2.13 Å)", "O4": "4 Mg (2 at 2.11 and 2 at 2.12 Å) and 2 V at 2.12 Å", "O5": "5 Mg (1 at 2.05 and 4 at 2.12 Å) and 1 Mn at 2.19 Å", "O6": "5 Mg (1 at 2.07, 2 at 2.11 and 2 at 2.12 Å) and 1 V at 2.16 Å", "O8": "1 V at 2.10 Å, 4 Mg (2 at 2.12 and 2 at 2.13 Å) and 1 Mn at 2.13 Å"}, "shortest_distances_of_other_pairs_Å": {"Mg–Mg": 2.98, "Mg–V": 2.99, "Mg–Mn": 3.0}, "lowest_mixture_of_other_formulas": [{"formula": "MgO", "space_group": "Fm-3m", "share_of_atoms": 0.875, "formation_energy_eV_per_atom": -3.047, "structure_is_from": "the Materials Project"}, {"formula": "MnV2O4", "space_group": "I4_1/a", "share_of_atoms": 0.109, "formation_energy_eV_per_atom": -2.418, "structure_is_from": "the Materials Project"}, {"formula": "Mn", "share_of_atoms": 0.016}], "energy_above_that_mixture_meV_per_atom": 21}, "notes_on_the_results": {"notes": ["Through its 6 O, each Mg shares edges with 8 to 12 Mg, 0 to 2 Mn and 0 to 2 V, and corners with 4 to 6 Mg (Mg–O–Mg 177 to 180°), 0 to 2 Mn and 0 to 2 V. Through its 6 O, Mn shares edges with 12 Mg, and corners with 2 Mg, 2 Mn (Mn–O–Mn 180°) and 2 V. Through its 6 O, V shares edges with 12 Mg, and corners with 2 Mg, 2 Mn and 2 V (V–O–V 180°).", "Another structure of this formula, one from the Materials Project in space group P4/mmm, lies 1 meV per atom below the crystal, which counts as a tie, and has nearly the same volume.", "The lowest calculated mixture of competing phases rests on the fitted energy of Mn, with which that metal's compounds are usually off by 0.1 eV for each of its atoms, and seldom by over 0.3. Alloys and other metal-rich compounds of Mn are left out in r²SCAN+U, and one of them might lower the mixture.", "Occupations of the d shells' natural orbitals, out of 1 for each spin, with U = 1.7 eV on Mn and 1 eV on V: Mn, majority 1.00 × 3, 0.99 × 2 and minority 0.12, 0.10, 0.05, 0.04 × 2; V, majority 0.99 × 2, 0.98, 0.16 × 2 and minority 0.15, 0.13, 0.06 × 2, 0.05.", "Whether the band gap is direct is left open, since the calculated cell, of 64 atoms, is nearly 32 copies of a smaller one, whose bands it folds together."]}, "run_times": {"relaxation_and_ground_state": ["The learned potential PET-OMat, first guess at the structure, which DFT may not use (32 atoms): 11 s on 4 vCPUs (Intel Xeon).", "r²SCAN+U single point, 3 runs (32 atoms, 32 k-points, spin-polarised): from 20 s (light settings) to 28 s on 4 vCPUs, summing to 71 s.", "r²SCAN+U single point, 16 runs (spin-polarised): from 7 s (64 atoms, 16 k-points, light settings) to 48 s (64 atoms, 96 k-points) on 16 vCPUs, summing to 4.2 min.", "r²SCAN+U relaxation, 2 runs (spin-polarised): 11 s (32 atoms, 32 k-points, 5 steps) and 24 s (64 atoms, 3×3×3 k-mesh, 4 steps) on 16 vCPUs (AMD EPYC).", "r²SCAN+U single point with band energies, 2 runs (64 atoms, 96 k-points, spin-polarised): 39 s (bands at 22 k-points) and 72 s (bands at 42 k-points) on 16 vCPUs (AMD EPYC).", "Together these used 1.9 vCPU-hours."]}}